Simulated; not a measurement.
{"what": "The passage of one Ru atom through monolayer 1H-MoTe₂ with no defect.", "series": ["Metals through monolayer 1H-MoTe₂ with no defect (the metal changes)", "Ru through openings in monolayer 1H-MoTe₂ (the opening changes)", "Ru through sheets with no defect (the sheet changes)"], "method": "Plane-wave PAW DFT in our DFT code, with a smooth cutoff about 450 eV, Gaussian smearing of 0.01 eV, a dipole correction and a search for lower electronic states at each minimum and top. Structures, and every value that names no other method, are from r²SCAN+rVV10 on Γ alone, at its own lattice constant. The values of HSE06+rVV10, rev-vdW-DF2, RPBE are single points at those structures, and not their own minima or saddles. HSE06's rVV10 has our DFT code's own fitted damping. RPBE has no dispersion. Each value under energies includes the change that r²SCAN+rVV10 gave on a Γ-centred 3×3 k-mesh. The periodic cell is neutral, with one guest, and the sheet free-standing, with no substrate, metal film or field. Energies are static, with no zero-point or thermal terms, and with collinear spin and no spin–orbit coupling.", "search": "The learned potential PET-MAD-S 1.6 proposed the structures: it dropped the atom on up to ten spots of each face (or of one, where they're alike) and put it at 16 random places in the sheet, all within 2.6 Å of the cell's middle, and relaxed 8 ways through, of which 1 had its minima relaxed in DFT. The minima and tops given here were then relaxed in r²SCAN+rVV10, with every atom free and the cell fixed, the tops by a climbing elastic band. The atom was also dropped on any of the usual sites that those lacked in r²SCAN+rVV10 itself. The path is the lowest over all those hops, which may be joined through copies by symmetry. Hops that looked far lower than the highest weren't climbed. No path was tried on which the atom stays behind in place of one of the sheet's, so a lower route may exist.", "lab_check": "The barriers are unchecked, as we found no measured one for a metal's passage through a known opening. Against related measurements, mostly on supported sheets or bulk crystals, r²SCAN+rVV10 missed two of our marks. Taking a top under the free atom's energy plus 0.3 eV as passable, it gave 4 of 5 reported outcomes (3 of them inferred with DFT's help), but not the only one that was blocked, Au at bilayer silica. For K on graphene it gave a binding 46% (0.46 eV) stronger, and a height just over 7% lower, than those on graphite, against marks of 25% and 7%. It met our marks on 6 bond lengths in graphene's holes (1.2% off on average; 4 are EXAFS fits of N-doped carbon powders) and on adatoms' sites and magnetism (5 of 6 right, but not Co's site).", "known_errors": "The search can miss a lower path or minimum. A second one, with other random starts and twice the effort, moved 5 of 58 random cases' barriers by over 0.1 eV: one down by 0.4 eV (53%), and four up by 8 to 14%. Another learned potential led DFT to a barrier over 0.1 eV lower in 2 of 27 (by 4 to 5%), and to such a deeper minimum in 1 of 28 (by 7% of its binding). Cells about twice as large moved 10 barriers by 0.05 eV on average (1.5% of their mean, but 45% of the smallest), and their binding energies by up to 7%, though the cases that depend most on the k-mesh weren't among them. In 4 cases VASP, on the same structures, differed by up to 0.02 eV in the barrier (at most 8%) and up to 0.13 eV in the binding energy (29% of that one).", "definitions": "A minimum counts if the guest has pulled none of the sheet's atoms from its place, or else only where no other was found. A landing is the lowest such one that an atom dropped from that side relaxed into, which can lie within the sheet, or at which the proposed paths stopped at over 2.3 Å from the middle on that side, if the way from there has the same top. A barrier is the path's top over that landing, so it leaves out the energy to get away again afterwards. The binding energy is the free atom's and the empty sheet's, less that of the deepest minimum that counts, which needn't lie on the path. A height is over the sheet's middle plane, as that lies about the atom. The solid metal is hcp Ru.", "empty_sheet": {"cell": "Mo21Te42", "unstrained_lattice_constant_A": 3.54, "faces_are_alike": true, "widest_straight_channel_radius_to_the_nuclei_A": 2.04, "cell_moment_muB": {"r²SCAN+rVV10": 0.0, "HSE06+rVV10": 0.0, "rev-vdW-DF2": 0.0, "RPBE": 0.0}, "highest_filled_and_lowest_empty_level_from_the_upper_vacuum_eV": {"r²SCAN+rVV10": [-5.07, -3.9], "HSE06+rVV10": [-5.31, -3.77]}}, "free_atom_moment_muB": {"r²SCAN+rVV10": 4.0, "HSE06+rVV10": 4.0, "rev-vdW-DF2": 4.0, "RPBE": 4.0}, "outcome": "A trap lies on the path, out of which the atom has to climb about 2.1 eV in r²SCAN+rVV10, more than the barrier from above. In its deepest minimum the guest has opened a bond of the sheet, and pushed one Mo 1.6 Å from its site. That minimum still counts, as each atom keeps at least half of its bonds.", "energies": {"barrier_from_above_eV": {"r²SCAN+rVV10": 0.66, "HSE06+rVV10": 0.83, "rev-vdW-DF2": 0.51, "RPBE": 0.65}, "binding_energy_eV": {"r²SCAN+rVV10": 4.38, "HSE06+rVV10": 4.54, "rev-vdW-DF2": 4.81, "RPBE": 3.5}, "top_over_the_free_atom_eV": {"r²SCAN+rVV10": -2.05, "HSE06+rVV10": -1.63, "rev-vdW-DF2": -2.5, "RPBE": -1.5}, "top_over_the_deepest_minimum_eV": {"r²SCAN+rVV10": 2.34, "HSE06+rVV10": 2.91, "rev-vdW-DF2": 2.31, "RPBE": 2.0}, "deepest_minimum_over_the_solid_metal_eV": {"r²SCAN+rVV10": 2.29}, "top_over_the_solid_metal_eV": {"r²SCAN+rVV10": 4.63}}, "agreement": {"barrier_from_above": "The 4 functionals span 0.32 eV (48% of r²SCAN+rVV10's value), and agree on the sign.", "binding_energy": "The 4 functionals span 1.31 eV (30% of r²SCAN+rVV10's value), and agree on the sign.", "top_over_the_free_atom": "The 4 functionals span 1.00 eV (49% of r²SCAN+rVV10's value), and agree on the sign."}, "landing_from_above": {"height_A": 2.87, "nearest_neighbours_A": {"Te": [2.5, 2.5, 2.5], "Mo": [2.84]}, "guest_hirshfeld_moment_muB": 1.34, "guest_bader_charge_e": -0.09, "largest_move_of_a_sheet_atom_A": 0.24, "cell_moment_muB": {"r²SCAN+rVV10": 2.0, "HSE06+rVV10": 2.0, "rev-vdW-DF2": 2.0, "RPBE": 2.0}, "highest_filled_and_lowest_empty_level_from_the_upper_vacuum_eV": {"r²SCAN+rVV10": [-4.8, -3.99], "HSE06+rVV10": [-5.07, -3.68]}}, "deepest_minimum": {"height_A": 0.0, "nearest_neighbours_A": {"Mo": [2.61, 2.69, 2.77], "Te": [2.62, 2.62, 2.69, 2.69, 2.85, 2.85]}, "guest_hirshfeld_moment_muB": 0.69, "guest_bader_charge_e": -0.19, "sheet_bonds_opened": ["Mo–Te from 2.72 to 4.06 Å", "Mo–Te from 2.72 to 4.06 Å"], "sheet_bonds_made": ["Mo–Mo from 3.54 to 2.64 Å", "Mo–Te from 4.46 to 2.87 Å", "Mo–Te from 4.46 to 2.87 Å", "Mo–Mo from 3.54 to 2.62 Å"], "largest_move_of_a_sheet_atom_A": 1.6, "cell_moment_muB": {"r²SCAN+rVV10": 2.0, "HSE06+rVV10": 2.0, "rev-vdW-DF2": 0.0, "RPBE": 0.0}, "highest_filled_and_lowest_empty_level_from_the_upper_vacuum_eV": {"r²SCAN+rVV10": [-4.56, -4.24], "HSE06+rVV10": [-4.88, -4.07]}}, "top_of_the_path": {"height_A": 2.21, "nearest_neighbours_A": {"Mo": [2.33], "Te": [2.48, 2.51, 2.55]}, "guest_hirshfeld_moment_muB": 0.97, "guest_bader_charge_e": -0.23, "sheet_bonds_opened": ["Mo–Te from 2.72 to 3.58 Å"], "largest_move_of_a_sheet_atom_A": 0.66, "cell_moment_muB": {"r²SCAN+rVV10": 2.0, "HSE06+rVV10": 2.0, "rev-vdW-DF2": 2.0, "RPBE": 2.0}, "highest_filled_and_lowest_empty_level_from_the_upper_vacuum_eV": {"r²SCAN+rVV10": [-4.75, -4.29], "HSE06+rVV10": [-5.08, -4.07]}, "energy_of_bending_the_sheet_alone_eV": 2.55}, "path": {"about": "From above to below, in r²SCAN+rVV10, without the finer mesh. Energies count from the landing from above, and the images' include the smearing's entropy.", "steps": [{"minimum_eV": 0.0, "height_A": 2.87, "nearest_neighbours_A": {"Te": [2.5, 2.5, 2.5], "Mo": [2.84]}}, {"hop": "climbed", "top_eV": 0.64, "images_height_A": [2.87, 2.21, 1.82, 1.34, 1.01, 0.57, 0.24, -0.0], "images_eV": [0.0, 0.64, 0.32, -0.29, -0.58, -0.88, -1.33, -1.5], "images_cell_moment_muB": [2.0, 2.0, 0.0, 0.0, 0.0, 0.0, 0.0, 2.0]}, {"minimum_eV": -1.5, "height_A": -0.0, "nearest_neighbours_A": {"Mo": [2.48, 2.52, 2.52], "Te": [2.69, 2.69, 2.69, 2.69, 2.69, 2.69]}}, {"hop": "a copy of another by symmetry", "top_eV": 0.64, "images_height_A": [0.0, -0.24, -0.57, -1.01, -1.34, -1.82, -2.21, -2.87], "images_eV": [-1.5, -1.33, -0.88, -0.58, -0.29, 0.32, 0.64, 0.0], "images_cell_moment_muB": [2.0, 0.0, 0.0, 0.0, 0.0, 0.0, 2.0, 2.0]}, {"minimum_eV": 0.0, "height_A": -2.87, "nearest_neighbours_A": {"Te": [2.5, 2.5, 2.5], "Mo": [2.84]}}]}, "structures": {"about": "Cartesian positions in Å, from r²SCAN+rVV10, of the guest and of 24 of the sheet's atoms about its way.", "cell": [[15.928, 3.065, 0.0], [-10.619, 12.261, 0.0], [0.0, 0.0, 18.0]], "empty": ["Mo 0.00 2.04 0.00", "Te 1.77 1.02 1.80", "Te 1.77 1.02 -1.80", "Te 0.00 4.09 1.80", "Te 0.00 4.09 -1.80", "Mo 5.31 -1.02 0.00", "Mo 3.54 2.04 0.00", "Te 5.31 1.02 1.80", "Te 5.31 1.02 -1.80", "Te -3.54 -2.04 1.80", "Te -3.54 -2.04 -1.80", "Mo 0.00 -4.09 0.00", "Te 1.77 -5.11 1.80", "Te 1.77 -5.11 -1.80", "Mo -1.77 -1.02 0.00", "Te 0.00 -2.04 1.80", "Te 0.00 -2.04 -1.80", "Mo -3.54 2.04 0.00", "Te -1.77 1.02 1.80", "Te -1.77 1.02 -1.80", "Mo 3.54 -4.09 0.00", "Mo 1.77 -1.02 0.00", "Te 3.54 -2.04 1.80", "Te 3.54 -2.04 -1.80"], "landing_from_above": ["Ru 1.77 -1.02 3.00", "Mo -0.05 2.05 0.02", "Te 1.77 1.23 1.91", "Te 1.77 0.97 -1.69", "Te -0.03 4.12 1.78", "Te 0.00 4.07 -1.81", "Mo 5.34 -0.98 0.02", "Mo 3.59 2.05 0.02", "Te 5.33 1.03 1.83", "Te 5.30 1.02 -1.81", "Te -3.58 -2.04 1.78", "Te -3.53 -2.04 -1.81", "Mo 0.02 -4.13 0.02", "Te 1.77 -5.13 1.83", "Te 1.77 -5.10 -1.81", "Mo -1.80 -0.98 0.02", "Te -0.18 -2.15 1.91", "Te 0.05 -2.02 -1.69", "Mo -3.53 2.04 -0.01", "Te -1.79 1.03 1.83", "Te -1.77 1.02 -1.81", "Mo 3.52 -4.13 0.02", "Mo 1.77 -1.02 0.16", "Te 3.72 -2.15 1.91", "Te 3.49 -2.02 -1.69"], "deepest_minimum": ["Ru 3.25 -0.24 0.00", "Mo -0.17 2.14 0.00", "Te 1.71 1.08 1.66", "Te 1.71 1.08 -1.66", "Te 0.01 4.13 1.82", "Te 0.01 4.13 -1.82", "Mo 5.67 -1.23 0.00", "Mo 3.49 2.44 0.00", "Te 5.19 0.99 1.69", "Te 5.19 1.00 -1.69", "Te -3.61 -2.03 1.78", "Te -3.61 -2.03 -1.78", "Mo -0.35 -4.11 0.00", "Te 1.78 -4.94 1.70", "Te 1.78 -4.94 -1.70", "Mo -1.88 -0.92 0.00", "Te -0.10 -1.99 1.79", "Te -0.10 -1.99 -1.78", "Mo -3.57 2.02 0.00", "Te -1.84 1.05 1.84", "Te -1.84 1.05 -1.84", "Mo 3.93 -4.19 0.00", "Mo 1.83 -2.62 0.00", "Te 3.78 -2.13 1.85", "Te 3.78 -2.13 -1.84"], "top_of_the_path": ["Ru 1.96 -1.03 2.33", "Mo -0.03 2.09 0.00", "Te 1.72 1.45 2.01", "Te 1.78 1.03 -1.73", "Te -0.05 4.16 1.76", "Te 0.00 4.09 -1.84", "Mo 5.42 -1.01 0.13", "Mo 3.56 2.09 0.09", "Te 5.34 1.06 1.87", "Te 5.27 0.99 -1.72", "Te -3.61 -2.04 1.74", "Te -3.56 -2.04 -1.83", "Mo 0.01 -4.06 0.03", "Te 1.76 -5.13 1.83", "Te 1.80 -5.06 -1.77", "Mo -1.79 -1.03 -0.03", "Te -0.29 -2.18 2.00", "Te -0.08 -2.08 -1.88", "Mo -3.55 2.03 -0.06", "Te -1.80 1.02 1.76", "Te -1.75 1.01 -1.82", "Mo 3.60 -4.21 0.09", "Mo 1.43 -0.98 0.06", "Te 4.03 -2.37 2.10", "Te 3.45 -2.00 -1.50"]}, "run_times": ["relaxation with r²SCAN+rVV10 in our DFT code (3 atoms): 9 s on 8 vCPUs (AMD EPYC).", "starting structures, relaxed by the learned potential PET-MAD-S 1.6 (63 atoms): 33 s on 4 vCPUs (AMD EPYC).", "r²SCAN+rVV10 relaxations in our DFT code, with searches for lower electronic states, 8 runs (63 to 64 atoms): 117 to 840 s each on 16 vCPUs (AMD EPYC).", "a search for resting places and paths, by the learned potential PET-MAD-S 1.6 (64 atoms): 543 s on 8 vCPUs (Intel Xeon).", "r²SCAN+rVV10 climbing elastic band in our DFT code, with a search for lower electronic states at its top (64 atoms): 1,376 s on 16 vCPUs (AMD EPYC).", "single points in our DFT code, with searches for lower electronic states, by r²SCAN+rVV10, rev-vdW-DF2, RPBE, 5 runs (1 to 64 atoms): 30 to 871 s each on 16 vCPUs (AMD EPYC).", "HSE06+rVV10 single point in our DFT code, started from r²SCAN+rVV10's, with searches for lower electronic states, 5 runs (1 to 64 atoms): 26 to 110 s each on one H200.", "single points in our DFT code, with searches for lower electronic states, by r²SCAN+rVV10 (63 atoms): 202 s on 16 vCPUs (AMD EPYC).", "r²SCAN+rVV10 relaxation of the solid metal in our DFT code (2 atoms): 10 s on 8 vCPUs (AMD EPYC)."]}